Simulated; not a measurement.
{"formula": "Hf4RhPd", "space_group": "Cmmm", "property": "electric field gradients and quadrupole couplings", "method": {"name": "r²SCAN", "program": "our DFT code", "known_error": "In our tests on 74 crystals, 83 quadrupole couplings of various elements lay typically 10% from the measured ones, and within 25% four times in five, though small ones can be far off."}, "notes": ["The gradients are for atoms at rest. Vzz is the tensor's principal value of largest size. A coupling is the size of eQVzz/h, for the isotope's tabulated quadrupole moment Q (Stone, IAEA, INDC(NDS)-0833, 2021). A site's number counts its element's sites in the structure's order.", "Spin–orbit coupling is left out, which can move the gradients at and beside Hf. In our tests it moved some heavy elements' by next to nothing, and Bi's in Bi₂Se₃ by over half.", "The gradient at Pd is what is left of large parts that cancel. In our repeats of gradients over 0.3 × 10²¹ V/m² that passed our other checks, our DFT code's and VASP's sizes differed by over a quarter at 3 of 36 sites of Pd and 12 of 55 of Pt."], "caution": "Some of these results are doubtful; see the notes after them.", "values": {"sites": {"Hf1": {"Vzz_1e21_V_per_m2": 9.99, "asymmetry": 0.23, "Vzz_axis": "along b", "isotope": "177Hf", "quadrupole_coupling_size_MHz": 814, "highest_NQR_line_MHz": 174}, "Hf2": {"Vzz_1e21_V_per_m2": 8.12, "asymmetry": 0.28, "Vzz_axis": "along b", "isotope": "177Hf", "quadrupole_coupling_size_MHz": 662, "highest_NQR_line_MHz": 141}, "Rh": {"Vzz_1e21_V_per_m2": -3.45, "asymmetry": 0.02}, "Pd": {"Vzz_1e21_V_per_m2": -5.67, "asymmetry": 0.0, "isotope": "105Pd", "quadrupole_coupling_size_MHz": 90.5, "highest_NQR_line_MHz": 27.1}}}, "structure": {"cell": {"a": 4.628, "b": 10.606, "c": 4.625}, "sites": [["Hf", "4i", 0, 0.3432, 0], ["Hf", "4j", 0, 0.1557, 0.5], ["Rh", "2a", 0, 0, 0], ["Pd", "2c", 0.5, 0, 0.5]], "relaxed_in": "r²SCAN", "starting_structure": "a calculated one from the Open Quantum Materials Database"}, "ground_state": {"method": "r²SCAN", "program": "our DFT code", "energy_above_hull_meV_per_atom": 0, "magnetic_order": "none"}, "notes_on_the_results": {"notes": ["At Rh and Pd, a coarser mesh of k-points may change the gradient by up to a quarter, or by 0.04 × 10²¹ V/m² where it is small."]}, "run_times": {"this_property": ["Our DFT code, r²SCAN single point with electric field gradients (6 atoms, 3,456 k-points): 27 s on 16 vCPUs (AMD EPYC).", "Our DFT code, r²SCAN single point with electric field gradients (6 atoms, 1,600 k-points): 44 s on 4 vCPUs (AMD EPYC).", "Together these used 10 vCPU-minutes."]}}